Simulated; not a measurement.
{"material": "Co(0001) on CdF₂(111) (fluorite structure)", "family": "metal films on oxides and halides", "design": {"metal": "Co(0001)", "substrate": "CdF2(111)"}, "interface": "Co(0001) on CdF₂(111) (fluorite structure)", "metal_structure": "hcp", "model": "A clean film on a clean face, at 0 K. It is strained to a common cell with at least six of its atoms to a layer, and never to a smaller one or a multiple of that, even where the two lattices match, so it usually meets the face at many different sites. The work of adhesion is the work to part them, or twice the metal's surface energy if that is less. The contact angle follows from it by the Young–Dupré equation.", "method": "r²SCAN+rVV10 with PAW at 450 eV, in the DFT code. The learned potential PET-MAD searched for the face's reconstruction and the film's placing, and DFT relaxed the lowest that it found, with the ceramic's lower half held and the film's outer layers rigid. There is no dipole correction. Each material's crystal and surface energy, and an insulator's band edges, were calculated once beforehand, and aren't among this design's timed runs.", "check_against_measurements": {"summary": "The work of adhesion was compared with published wetting, mostly read at second hand (Harding 1970, Ogino 1973, Li 1992, Gladkikh 2015, and others). Nearly all is of liquid drops, whose works were divided by 0.78, the median ratio of the liquids' measured tensions to the calculated surface energies. On 46 pairs, changes were 0.73 J/m² off, against 0.84 for predicting none, but changes of substrate alone were no better than predicting none, and Fe, Co and Ni on silica came out about 1 J/m² too low. So the least change is supported only for a change of metal. A single contact angle, fitted to all pairs, does better, at 0.60. Pairs that reacted in the laboratory were left out, though some are allowed here, such as Ti on MgO. The angle was not scored, and the height and the barrier are unchecked. Three pairs that were found later, on Y₂O₃ and BaTiO₃, were missed by 0.4 to 0.6 J/m², and leave those figures nearly as they are. Only 16 of the listed crystals were compared, so the rest are unchecked, as are films of Sb, Bi and compounds.", "properties": {"work of adhesion": {"bar": "missed, with an error in a change of 0.73 J/m² where at most 0.45 was allowed, and 73% of signs right where 80% were needed", "least_change_taken_as_resolved": "0.8 J/m²"}}, "failed": {"a work of adhesion's change between two substrates": "an error in a change of 0.68 J/m², against a bar of 0.45 and 0.60 for predicting no change"}}, "warnings": ["A barrier below about 1 eV may be no barrier at all, since r²SCAN's Fermi level stops near its own conduction edge, which lies up to 0.8 eV below HSE06's.", "The pair was screened for reactions by a potential with no spin, which can miss this metal's."], "work_of_adhesion_J_per_m2": 0.89, "work_to_part_J_per_m2": 0.89, "work_to_part_before_sides_relax_J_per_m2": 1.18, "work_to_part_by_PET_MAD_J_per_m2": 0.86, "given_back_as_sides_relax_J_per_m2": {"film": 0.05, "ceramic": 0.24}, "contact_angle_degrees": 131, "metal_surface_energy_J_per_m2": 2.55, "ceramic_surface_energy_mean_of_both_faces_J_per_m2": 0.61, "first_layer_above_highest_ceramic_atom_angstrom": 2.13, "first_layer_to_nearest_ceramic_atom": {"Co–F": {"least_angstrom": 2.14, "mean_angstrom": 2.59, "film_atoms": 7, "film_atoms_near_the_least": 3, "near_means_within_angstrom": 0.35}, "Co–Cd": {"least_angstrom": 3.01, "mean_angstrom": 3.18, "film_atoms": 7, "film_atoms_near_the_least": 7, "near_means_within_angstrom": 0.35}}, "in_the_top_angstrom_of_a_cell_of_the_bare_face": "1 F and 1 Cd", "area_angstrom2": 37.4, "film_principal_strains": [0.0076, 0.0076], "angle_as_laid_between_film_shortest_in_plane_bond_and_face_shortest_repeat_degrees": 10.9, "k_mesh": [5, 5, 1], "electron_barrier_with_HSE06_edges_eV": 0.78, "ceramic_HSE06_gap_on_its_mesh_eV": 5.28, "barrier_range_over_the_middle_atoms_eV": 1.07, "barrier_definition": "The bulk's HSE06 conduction edge, lined up on the electrostatic potential at the slab's middle atoms, less the slab's r²SCAN+rVV10 Fermi level. The range is the span of those atoms' line-ups. That span is between single sites of a thin, relaxed slab, and isn't the mean's error. In 173 test designs the innermost atoms alone moved the mean by at most about 0.25 eV.", "bulk_HSE06_and_r2SCAN_edges_seconds_on_16_CPUs": 9, "crystals": ["CdF₂ is indexed in Fm-3m, with a = 5.364 Å, as DFT relaxed it. It started from the Crystallography Open Database's entry 9009006, which PET-MAD relaxed first."], "structure_relaxed_by_PET_MAD": {"cell_angstrom": [[0.0, 6.57, 0.0], [-5.69, -3.285, 0.0], [0.0, 0.0, 26.88]], "elements": ["F", "F", "F", "Cd", "Cd", "Cd", "F", "F", "F", "F", "F", "F", "Cd", "Cd", "Cd", "F", "F", "F", "F", "F", "F", "Cd", "Cd", "Cd", "F", "F", "F", "Co", "Co", "Co", "Co", "Co", "Co", "Co", "Co", "Co", "Co", "Co", "Co", "Co", "Co", "Co", "Co", "Co", "Co", "Co", "Co", "Co", "Co", "Co", "Co", "Co", "Co", "Co", "Co"], "positions_angstrom": [[-0.002, 2.188, 5.5], [-3.796, 2.188, 5.5], [-1.899, 5.473, 5.5], [-1.899, 1.092, 6.283], [-0.002, 4.377, 6.283], [-3.796, 4.377, 6.283], [-3.795, -0.002, 7.06], [-1.899, 3.282, 7.06], [-0.002, 6.568, 7.06], [-1.897, 1.094, 8.609], [-0.001, 4.379, 8.609], [-3.794, 4.379, 8.609], [-3.793, 0.0, 9.387], [-1.897, 3.285, 9.387], [0.0, 0.0, 9.387], [-0.001, 2.183, 10.269], [-3.794, 2.192, 10.126], [-1.896, 5.472, 10.213], [-3.844, 0.147, 11.886], [-2.008, 3.154, 11.893], [0.155, 6.523, 11.899], [-0.002, 2.178, 12.514], [-3.793, 2.174, 13.09], [-1.898, 5.461, 12.385], [-1.617, 0.784, 13.572], [-0.406, 4.256, 13.574], [-3.691, 4.77, 13.57], [-9.004, 1.687, 15.495], [-4.874, 3.088, 15.596], [-7.32, 3.638, 15.497], [-4.06, 7.365, 15.597], [-5.702, 5.46, 15.644], [-8.171, 5.931, 15.597], [-6.476, 1.203, 15.498], [-7.6, 2.176, 17.366], [-9.224, 0.317, 17.448], [-5.995, 4.039, 17.452], [-8.398, 4.512, 17.449], [-4.325, 5.919, 17.451], [-6.787, 6.424, 17.452], [-5.177, 1.7, 17.449], [-8.953, 1.707, 19.377], [-4.889, 3.115, 19.377], [-7.327, 3.584, 19.377], [-4.076, 7.338, 19.377], [-5.702, 5.461, 19.377], [-8.14, 5.93, 19.377], [-6.514, 1.238, 19.377], [-7.598, 2.176, 21.38], [-9.224, 0.299, 21.38], [-5.973, 4.053, 21.38], [-8.411, 4.522, 21.38], [-4.347, 5.93, 21.38], [-6.785, 6.4, 21.38], [-5.16, 1.707, 21.38]]}, "structure_relaxed_by_DFT": {"cell_angstrom": [[0.0, 6.57, 0.0], [-5.69, -3.285, 0.0], [0.0, 0.0, 26.88]], "elements": ["F", "F", "F", "Cd", "Cd", "Cd", "F", "F", "F", "F", "F", "F", "Cd", "Cd", "Cd", "F", "F", "F", "F", "F", "F", "Cd", "Cd", "Cd", "F", "F", "F", "Co", "Co", "Co", "Co", "Co", "Co", "Co", "Co", "Co", "Co", "Co", "Co", "Co", "Co", "Co", "Co", "Co", "Co", "Co", "Co", "Co", "Co", "Co", "Co", "Co", "Co", "Co", "Co"], "positions_angstrom": [[-0.002, 2.188, 5.5], [-3.796, 2.188, 5.5], [-1.899, 5.473, 5.5], [-1.899, 1.092, 6.283], [-0.002, 4.377, 6.283], [-3.796, 4.377, 6.283], [-3.795, -0.002, 7.06], [-1.899, 3.282, 7.06], [-0.002, 6.568, 7.06], [-1.897, 1.094, 8.609], [-0.001, 4.379, 8.609], [-3.794, 4.379, 8.609], [-3.793, 0.0, 9.387], [-1.897, 3.285, 9.387], [0.0, 0.0, 9.387], [-0.0, 2.189, 10.189], [-3.794, 2.19, 10.078], [-1.897, 5.475, 10.168], [-3.81, 0.135, 11.752], [-2.008, 3.202, 11.751], [0.125, 6.513, 11.753], [-0.001, 2.188, 12.438], [-3.794, 2.188, 12.855], [-1.898, 5.474, 12.389], [-1.702, 0.941, 13.348], [-0.233, 4.284, 13.349], [-3.761, 4.624, 13.346], [-8.978, 1.722, 15.401], [-4.87, 3.108, 15.514], [-7.298, 3.617, 15.402], [-4.061, 7.366, 15.514], [-5.695, 5.469, 15.59], [-8.154, 5.936, 15.514], [-6.497, 1.216, 15.401], [-7.592, 2.184, 17.332], [-9.215, 0.322, 17.399], [-5.989, 4.048, 17.421], [-8.393, 4.522, 17.399], [-4.317, 5.926, 17.421], [-6.779, 6.435, 17.421], [-5.166, 1.71, 17.399], [-8.946, 1.715, 19.454], [-4.882, 3.123, 19.454], [-7.321, 3.592, 19.454], [-4.069, 7.346, 19.454], [-5.695, 5.469, 19.454], [-8.134, 5.938, 19.454], [-6.508, 1.246, 19.454], [-7.592, 2.184, 21.458], [-9.217, 0.307, 21.458], [-5.966, 4.061, 21.458], [-8.405, 4.53, 21.458], [-4.34, 5.938, 21.458], [-6.779, 6.408, 21.458], [-5.153, 1.715, 21.458]]}, "run_times": ["search of a film's placings with PET-MAD (55 atoms): 60 s on 16 vCPUs (AMD EPYC).", "r²SCAN+rVV10 relaxation of a slab, 5 runs (27 to 55 atoms): 34 to 520 s each on 16 vCPUs (AMD EPYC).", "r²SCAN+rVV10 levels of a slab (55 atoms): 134 s on 16 vCPUs (AMD EPYC)."]}